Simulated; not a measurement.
{"formula": "Y3Mg3Zn2Ga", "space_group": "P-62m", "property": "Bader charges", "method": {"name": "r²SCAN, with Bader's analysis of the density", "program": "our DFT code", "known_error": "In our tests on over 100 crystals, our DFT code's and VASP's mean charges of an element differed by 0.01 e in the median, and by about 0.3 e at most, in perchlorates, where our DFT code's match a calculation with all the electrons."}, "notes": ["A Bader charge is not an oxidation state: in a salt it's usually smaller, and in an alloy it also counts how the atoms share the space.", "Our own script averages the atoms' charges, and gives any maximum of the density on a bond between two like atoms of a non-metal or metalloid to those atoms.", "Electrons between the atoms, as in an electride, count as an atom's unless the density has a maximum there."], "values": {"mean_charges_e": {"Y": 1.49, "Mg": 1.29, "Zn": -2.56, "Ga": -3.21}, "mean_basin_volumes_Å3": {"Y": 18.9, "Mg": 8.9, "Zn": 38.2, "Ga": 44.6}}, "structure": {"cell": {"a": 7.391, "c": 4.317}, "sites": [["Y", "3f", 0.4158, 0, 0], ["Mg", "3g", 0.7575, 0, 0.5], ["Zn", "2d", "1/3", "2/3", 0.5], ["Ga", "1a", 0, 0, 0]], "relaxed_in": "r²SCAN", "starting_structure": "a calculated one from the Open Quantum Materials Database"}, "ground_state": {"method": "r²SCAN", "program": "our DFT code", "energy_above_hull_meV_per_atom": 42, "magnetic_order": "none"}, "run_times": {"this_property": ["Our DFT code, r²SCAN single point with Bader charges (9 atoms, 588 k-points): 31 s on 4 vCPUs (AMD EPYC)."]}}